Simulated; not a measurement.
{"what": "Modifying a surface, as before an etch: added H, on bare Al(100)", "coverage": "8 H atoms in the cell, which is 6.3 per nm², or 1/2 for each (1×1) cell of the unreconstructed face", "series": "The coverage changes, through 1, 4, 8, 12, 16, 24 and 32 in the cell.", "method": "Plane-wave PAW DFT in our DFT code, with a smooth cutoff centred on 570 eV, a Γ-centred 3×3 mesh, a dipole correction, and Gaussian smearing of 0.2 eV, extrapolated to zero. Slabs and gases were relaxed in r²SCAN+rVV10. RPBE and rev-vdW-DF2 are single points on the r²SCAN+rVV10 structures and lattice, and of those only rev-vdW-DF2 has dispersion. The cell keeps the untreated lattice, so a modified layer can be strained. Energies have no zero-point, thermal or spin–orbit terms, and none is a barrier. Each slab's energy had a search for lower electronic states, spin-polarised ones included. Each gas is the lowest of a few shapes, in each functional's own lowest spin, which needn't be the measured ground state.", "starting_surface": "Al₈₀, over 127.3 Å². The slab was cut from the bulk crystal, with 5 atomic layers. The lowest 2 are held at the bulk's places.", "search": "Basin hopping with short anneals, on the learned potentials PET-MAD-XS and PET-MAD-S (1.6), which have no spin, tried 22,083 structures, with the added atoms on the surface, in its bonds and beneath it. The lowest structures with other added elements were also tried here, first on a learned potential. The surface's own atoms could move, but none was added or lost. A structure didn't count if a molecule had come off (but for a hydride that hydrogen bonds hold), if two like added atoms had bonded, if one lay among the held atoms, or if it stood over 6 Å above the starting top. DFT calculated 16 of them and relaxed 15, with PET-MAD-S choosing the optimiser's steps. DFT ranked them without spin, apart from the few that had a search for lower states. The lowest in this cell needn't be the real surface's form, nor one that it can reach.", "known_errors": "This kind's check against measurements passed for structures, and missed for energies and levels. In r²SCAN+rVV10, 25 bond lengths of adatoms on metals, Si and Ge were off by a mean 1.3% (0.03 Å), and the commonest site was right in all 30 layers, though for I on Ni(100) the lowest structure was a rebuilt one, and not the measured overlayer. It overbound H, O, Cl and I on metals by a mean 12% of the bond to the free atom (0.41 eV in 14 cases, against a mark of 8%), and by 28% in the four with a halogen. On those 14, rev-vdW-DF2 erred by 12% and RPBE by 5%. They take the lowest calculated coverage, which can be below the measured one. In r²SCAN+rVV10, eight changes of a work function, ionisation energy or electron affinity were off by a mean 38% (0.51 eV, against a mark of 25%), and 11 of 12 measured signs were right. The largest error was 87% (2.6 eV), for O on diamond, where the search found a rebuilt layer that the real surface needn't have. Against nine measured enthalpies of reactions among main-group gases, the bare electronic energies were off by a mean 2% (0.16 eV) in r²SCAN+rVV10, 8% in RPBE, 5% in rev-vdW-DF2 and 2% in HSE06. Against four of tungsten's fluorides, which also lack spin–orbit coupling, r²SCAN+rVV10 overbound by a mean 7% (0.9 eV). Removal energies haven't been checked against measurements, and aren't etch rates. They can jump by several eV between coverages, with how well the hole heals. Of about 1,600 whose remaining atoms another calculation also reached, a fifth were over 10% lower with the rest in its lowest known form. RPBE's removal energies can be far below the others'. In one test each on Si, TiN and HfO₂, relaxing the slabs in RPBE at its own volume raised them by 1, 5 and 19% (up to 0.65 eV), which closed under a fifth of that difference. A second search, twice as hard and from another seed, ended over 0.05 eV a cell above or below the first in 3 of 78 plain overlayers, and in 33 of 76 rebuilt layers. Those 33 differed by a median 3% of the mean reaction energy (0.04 eV), and four by over 10%. On the same structures and one k-point, VASP differed from our DFT code by a mean 0.7% in both 173 reaction energies (0.01 eV) and 100 removal energies (0.03 eV).", "lowest_structure_in_r²SCAN+rVV10": "The added atoms lie on the surface, and break none of its back bonds.", "reaction_energies_eV (negative is downhill)": [{"reaction": "1/2 H₂(g) → H(surface)", "mean_from_the_starting_surface": {"r²SCAN+rVV10": -0.04, "RPBE": 0.15, "rev-vdW-DF2": 0.03}, "methods_on_its_sign": "they disagree", "mean_from_4_to_8_in_the_cell": {"r²SCAN+rVV10": -0.05, "RPBE": 0.15, "rev-vdW-DF2": 0.02}}, {"reaction": "H(g) → H(surface)", "mean_from_the_starting_surface": {"r²SCAN+rVV10": -2.37, "RPBE": -2.14, "rev-vdW-DF2": -2.4}, "methods_on_its_sign": "they agree"}], "taking_off_an_atom": {"about": "The energy to take one atom of the surface into the gas, alone or with ligands from within 5 Å. PET-MAD-S ranked up to 12 unlike atoms that have enough within that reach, mostly with only their own and the nearest others, and DFT relaxed what the easiest of those left behind. That had no further search, so each value is an upper bound on its reaction's energy in this cell. A lone atom was taken from a modified site. Bonds and moves are net changes, since a like atom can drop into the hole. Only these products were tried.", "from_this_surface": [{"leaves_as": "Al(g)", "its_unpaired_electrons_in_r²SCAN+rVV10": 1, "energy_eV": {"r²SCAN+rVV10": 4.41, "RPBE": 3.67, "rev-vdW-DF2": 3.85}, "methods_on_the_sign": "they agree", "bonds_cut": {"Al–Al": 8, "Al–H": 1}, "atoms_tried": 3, "largest_move_of_the_rest_Å": 0.26}, {"leaves_as": "AlH₃(g)", "its_unpaired_electrons_in_r²SCAN+rVV10": 0, "energy_eV": {"r²SCAN+rVV10": 2.1, "RPBE": 1.15, "rev-vdW-DF2": 1.63}, "methods_on_the_sign": "they agree", "bonds_cut": {"Al–H": 4, "Al–Al": 8}, "its_ligands": "It had 2 of its 3 ligands, and took 1 from other atoms.", "atoms_tried": 4, "largest_move_of_the_rest_Å": 0.46}], "from_the_starting_surface": [{"leaves_as": "Al(g)", "its_unpaired_electrons_in_r²SCAN+rVV10": 1, "energy_eV": {"r²SCAN+rVV10": 4.15, "RPBE": 3.53, "rev-vdW-DF2": 3.69}, "methods_on_the_sign": "they agree", "bonds_cut": {"Al–Al": 8}, "atoms_tried": 1, "largest_move_of_the_rest_Å": 0.09}]}, "the_modified_layer": {"about": "All in r²SCAN+rVV10, as means over each group. For the surface's own atoms, two numbers are the values before and after the modification. Bonds are judged by distance. A back bond joins two of the starting surface's atoms, other than H and terminal groups, and counts as broken once it's 25% longer or another atom has gone into it. ICOHP (more negative for a stronger covalent bond, and not a bond energy) and the bond order ICOBI come from our DFT code's own, still provisional projection, and compare only between bonds of the same elements. Bader's charges are left out where their basins are in doubt. Löwdin's depend on the projection, and show only trends.", "added_atoms": [{"atoms": "8 H, bonded to 2 Al", "height_over_those_Å": 0.99, "Bader_charge_e": -0.85, "Löwdin_charge_e": -0.13, "H–Al": {"length_Å": 1.743, "range_Å": [1.7, 1.79], "ICOHP_eV": -3.19, "ICOBI": 0.4}}], "lowest_and_highest_added_atom_over_the_starting_top_Å": [1.06, 1.06], "mean_distance_to_the_nearest_like_added_atom_Å": {"H": 2.22}, "the_surface's_atoms": [{"atoms": "4 Al, bonded to 1 H of the added atoms", "rise_Å": -0.05, "Bader_charge_e": [0.0, 0.51], "change_of_Löwdin_charge_e": 0.1, "back_bonds_an_atom": {"before": 8.0, "kept": 8.0}, "kept_back_bonds": {"to": "Al", "length_Å": [2.839, 2.831], "ICOHP_eV": [-2.06, -1.93], "ICOBI": [0.32, 0.287]}}, {"atoms": "2 Al, bonded to 2 H of the added atoms", "rise_Å": -0.08, "Bader_charge_e": [0.0, 0.99], "change_of_Löwdin_charge_e": 0.2, "back_bonds_an_atom": {"before": 8.0, "kept": 8.0}, "kept_back_bonds": {"to": "Al", "length_Å": [2.839, 2.841], "ICOHP_eV": [-2.06, -1.74], "ICOBI": [0.32, 0.254]}}, {"atoms": "2 Al, bonded to 4 H of the added atoms", "rise_Å": 0.21, "Bader_charge_e": [0.0, 1.68], "change_of_Löwdin_charge_e": 0.45, "back_bonds_an_atom": {"before": 8.0, "kept": 8.0}, "kept_back_bonds": {"to": "Al", "length_Å": [2.839, 2.933], "ICOHP_eV": [-2.06, -1.21], "ICOBI": [0.32, 0.183]}}], "broken_back_bonds_in_the_cell": 0}, "levels_eV": {"work_function_before_and_after": {"r²SCAN+rVV10": [4.42, 4.31], "RPBE": [4.24, 4.15], "rev-vdW-DF2": [4.44, 4.37]}, "its_change": {"r²SCAN+rVV10": -0.11, "RPBE": -0.08, "rev-vdW-DF2": -0.07}}, "other_structures": {"others_that_r²SCAN+rVV10_relaxed_to_within_0.01_to_0.2_eV_a_cell": 8, "some_with_other_sites_or_bonds (which needn't be the next lowest)": [{"r²SCAN+rVV10_energy_above_this_one_eV_a_cell": 0.15, "added_atoms": "7 H bonded to 2 Al; 1 H bonded to 1 Al. Broken bonds of the surface's own: 8."}]}, "structure": {"about": "Relaxed in r²SCAN+rVV10, in Cartesian Å, and without its 48 deepest atoms.", "cell": [[11.281, 0.0, 0.0], [0.0, 11.281, 0.0], [0.0, 0.0, 27.0]], "added": ["H 5.78 1.41 11.11", "H 0.14 1.41 11.11", "H 2.68 1.41 11.11", "H 8.32 1.41 11.11", "H 4.23 2.99 11.11", "H 9.87 2.99 11.11", "H 4.23 11.11 11.11", "H 9.87 11.11 11.11"], "others": ["Al 9.87 1.41 10.26", "Al 4.23 1.41 10.26", "Al 9.87 7.05 10.04", "Al 4.23 7.05 10.04", "Al 7.05 7.05 10.01", "Al 1.41 7.05 10.01", "Al 4.23 4.29 10.00", "Al 9.87 4.29 10.00", "Al 9.87 9.82 10.00", "Al 4.23 9.82 10.00", "Al 7.05 1.41 9.98", "Al 1.41 1.41 9.98", "Al 7.05 4.32 9.96", "Al 1.41 4.32 9.96", "Al 7.05 9.78 9.96", "Al 1.41 9.78 9.96", "Al 5.63 2.82 8.01", "Al 11.27 2.82 8.01", "Al 8.47 2.82 8.01", "Al 2.83 2.82 8.01", "Al 5.63 11.28 8.01", "Al 8.47 11.28 8.01", "Al 11.27 11.28 8.01", "Al 2.83 11.28 8.01", "Al 2.82 5.66 7.97", "Al 5.64 5.66 7.97", "Al 5.64 8.44 7.97", "Al 8.46 5.66 7.97", "Al 8.46 8.44 7.97", "Al 11.28 5.66 7.97", "Al 11.28 8.44 7.97", "Al 2.82 8.44 7.97"]}, "run_times": ["r²SCAN+rVV10 relaxation of the starting surface in our DFT code, with other functionals' single points (80 atoms): 483 s on 16 vCPUs (AMD EPYC).", "r²SCAN+rVV10 relaxations of a gas in our DFT code, with other functionals' single points, 4 runs (1 to 4 atoms): 29 to 1,029 s each on 8 vCPUs (AMD EPYC).", "relaxations with the treatment undone, on the learned potential PET-MAD-S (1.6): 37 s on 32 vCPUs (AMD EPYC 9755).", "r²SCAN+rVV10 relaxations of the surfaces that products leave behind, in our DFT code, with other functionals' single points, 2 runs (79 to 84 atoms): 446 to 1,716 s each on 32 vCPUs (AMD EPYC 9755, Intel Xeon).", "basin hopping on the learned potentials PET-MAD-XS and PET-MAD-S (1.6), 2 runs (88 atoms): 1,262 to 1,268 s each on 16 vCPUs (AMD EPYC, Intel Xeon).", "r²SCAN+rVV10 relaxations of a coverage's candidates in our DFT code, with other functionals' single points (88 atoms): 1,106 s on 32 vCPUs (AMD EPYC).", "relaxations with a learned potential, and not DFT (88 atoms): 1 s on one shared H100."]}